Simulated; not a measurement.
{"formula": "HfTi5", "space_group": "Immm", "property": "relaxed structure and formation energy", "method": {"name": "r²SCAN", "program": "dft", "known_error": "On alloys and other crystals with few anions or none in our tests, it missed measured formation enthalpies by 0.05 eV per atom and volumes by 1.5% on average. Its competing phases and elements may have used any of our builds. Put on one zero, their energies agreed within 0.13 meV per atom in nine of ten, but about one magnetic run in fifty ended in another state."}, "notes": ["A learned potential took the relaxation's first steps, and DFT finished it. No distortion of lower symmetry was looked for, except any that an order of spins or orbitals brings, so the crystal may be unstable against one.", "The values with spin–orbit coupling rest on a further run, with no atom moved and the spins started along c. All the others leave it out.", "The hull is built from a list of measured and predicted phases of these elements, in the same method. Most of those were relaxed by a learned potential and then loosely by DFT, which in a few left the potential's cell as it was.", "In our tests the cohesive energies of 22 transition metals missed by 0.4 eV per atom on average, and a compound carries its elements' errors in proportion.", "The states at the Fermi level are averaged over about 0.1 eV.", "A label such as Ti1 counts that element's sites, in the structure's order.", "The formation energy is relative to hcp Hf and ω-Ti (lower in r²SCAN than its usual form)."], "caution": "Some of these results are doubtful; see the notes after them.", "structure": {"cell": {"a": 4.677, "b": 5.753, "c": 8.118}, "sites": [["Hf", "2a", 0, 0, 0], ["Ti", "2d", 0.5, 0, 0.5], ["Ti", "8l", 0, 0.2482, 0.3333]], "relaxed_in": "r²SCAN", "before_relaxation": {"source": "a calculated one from the Alexandria database", "space_group": "Immm", "cell": {"a": 4.63, "b": 5.8, "c": 8.051}, "sites": [["Hf", "2a", 0, 0, 0], ["Ti", "2d", 0.5, 0, 0.5], ["Ti", "8l", 0, 0.2482, 0.3334]]}}, "values": {"formation_energy_eV_per_atom": -0.003, "energy_above_hull_meV_per_atom": 6, "cohesive_energy_eV_per_atom": 4.97, "band_gap_eV": 0.0, "states_at_fermi_level_per_eV_per_atom": 0.64, "unenhanced_sommerfeld_coefficient_mJ_per_K2_per_mol_of_atoms": 1.51, "density_g_per_cm3": 6.35, "volume_Å3_per_atom": 18.2, "magnetic_order": "antiferromagnetic", "kind_of_order_is_decided_in_this_method": true, "net_moment_μB_per_formula_unit": 0.0, "formation_energy_with_spin_orbit_eV_per_atom": -0.006, "band_gap_with_spin_orbit_eV": 0.0, "states_at_fermi_level_with_spin_orbit_per_eV_per_atom": 0.64, "dimensions_of_bonding": 3, "is_polar": false, "nearest_neighbours_Å": {"Ti–Ti": 2.7, "Hf–Ti": 2.88}, "neighbours": {"Hf": "14 Ti (2 at 2.88, 4 at 3.06 and 8 at 3.07 Å)", "Ti1": "2 Hf at 2.88 Å and 12 Ti (8 at 3.06 and 4 at 3.07 Å)", "Ti2": "8 Ti at 2.70 to 3.07 Å and 3 Hf (1 at 3.06 and 2 at 3.07 Å)"}, "lowest_mixture_of_other_formulas": [{"formula": "HfTi2", "space_group": "P6/mmm", "share_of_atoms": 0.5, "formation_energy_eV_per_atom": -0.017, "structure_is_from": "OQMD"}, {"formula": "Ti", "share_of_atoms": 0.5}], "energy_above_that_mixture_meV_per_atom": 6}, "notes_on_the_results": {"notes": ["Another structure of this formula, one from OQMD in space group P-62m, lies 33 meV per atom above the crystal.", "Only some starts reach its moments, and DFT often gives such a metal moments that the real one lacks, so this one's may not be real."]}, "run_times": {"relaxation_and_ground_state": ["The learned potential PET-MAD, first guess at the structure, which DFT may not use (6 atoms): 20 s on 4 vCPUs (Intel Xeon).", "r²SCAN single point, 12 runs: from 8 s (6 atoms, 360 k-points, light settings) to 39 s (12 atoms, 180 k-points, spin-polarised, light settings) on 4 vCPUs, summing to 3.7 min.", "r²SCAN single point (6 atoms, 864 k-points, spin-polarised): 15 s on 16 vCPUs (AMD EPYC).", "r²SCAN relaxation, 2 runs (6 atoms, 384 k-points, 5 steps): 14 to 18 s each on 4 vCPUs (Intel Xeon).", "r²SCAN relaxation (6 atoms, 384 k-points, spin-polarised, 6 steps): 20 s on 16 vCPUs (AMD EPYC).", "r²SCAN single point with band energies (6 atoms, 864 k-points, bands at 322 k-points, spin-polarised): 28 s on 16 vCPUs (AMD EPYC).", "r²SCAN single point with density of states (6 atoms, 180 k-points, 1,440-point k-mesh for the density of states, spin-polarised): 24 s on 16 vCPUs (AMD EPYC).", "r²SCAN+SOC single point with density of states (6 atoms, 180 k-points, 1,440-point k-mesh for the density of states): 42 s on 16 vCPUs (AMD EPYC).", "Together these used 53 vCPU-minutes."]}}